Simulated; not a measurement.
{"formula": "SiC", "space_group": "P3m1", "property": "point defect", "of": {"defect": "interstitial Si"}, "method": {"name": "HSE06 supercell at one k-point, with the atoms held where r²SCAN left them after a search in PBEsol, and corrected for its size", "program": "VASP 6.6.1, with our DFT code for the band gap and the permittivities, and pydefect 0.10.1 for the correction", "known_error": "This sort of defect wasn't checked systematically, but donors' levels deeper than 0.1 eV were 0.3 eV from measured ones on average, and anion vacancies' 0.5 eV."}, "notes": ["Charges from +4 to 0 were calculated, in a supercell of 120 atoms whose images lie 10.7 Å apart. There, at one mean-value k-point, away from Γ, VASP relaxed 24 defect structures with PBEsol, and then, with r²SCAN, the best at each charge that the defect held. A relaxation stops, often at its first step in the second functional, once it is predicted to gain under 4 meV more in the first or 8 meV in the second, and that gain is counted. One that runs out of steps may have up to 50 meV left. The size correction (after Kumagai and Oba) uses a static permittivity of 9.8 to 10.2 by axis.", "VASP then ran HSE06 on six of the defect's structures and on the perfect cell, with the atoms held. Those are the states that were stable in r²SCAN or might become so, and the hybrid hasn't tested any other charge. The valence-band top is the perfect cell's highest level, moved by r²SCAN's step from its k-point to the true top, and the gap of 2.6 eV is HSE06's by our DFT code.", "Only its likeliest places were calculated, so a lower one may have been missed. Only the nearest neighbours are listed, so longer bonds may be left out.", "The remaining notes are on the crystal's structure and ground state.", "The gap in r²SCAN is typically 20 to 30% too narrow, by our tests."], "caution": "Some of these results are doubtful; see the notes after them.", "values": {"host_band_gap_eV": 2.63, "stable_charges": [4, 2, 0], "further_charges_may_be_stable": true, "transition_levels": [{"charges": "+4/+2", "above_valence_band_eV": 0.99, "below_conduction_band_eV": 1.64}, {"charges": "+2/0", "above_valence_band_eV": 2.39, "below_conduction_band_eV": 0.25}]}, "structure": {"cell": {"a": 3.078, "c": 12.593}, "sites": [["Si", "1a", 0, 0, 0], ["Si", "1a", 0, 0, 0.4005], ["Si", "1b", "1/3", "2/3", 0.2001], ["Si", "1b", "1/3", "2/3", 0.6005], ["Si", "1c", "2/3", "1/3", 0.8003], ["C", "1a", 0, 0, 0.15], ["C", "1a", 0, 0, 0.5509], ["C", "1b", "1/3", "2/3", 0.3505], ["C", "1b", "1/3", "2/3", 0.7505], ["C", "1c", "2/3", "1/3", 0.9503]], "relaxed_in": "r²SCAN", "starting_structure": "a calculated one from the Materials Project"}, "ground_state": {"method": "r²SCAN", "program": "our DFT code", "energy_above_hull_meV_per_atom": 0, "magnetic_order": "none"}, "notes_on_the_results": {"notes": ["As the Fermi level rises through the gap, the defect's charge goes from +4 to +2, then 0. (+4/+2) lies 0.99 eV above the valence-band top and 1.64 eV below the conduction-band bottom. It takes more than one electron at once (negative U), and there the charge +3 lies 0.30 eV higher. (+2/0) lies 2.39 eV above the valence-band top and 0.25 eV below the conduction-band bottom. It takes more than one electron at once, but there the charge +1 lies 0.05 eV higher by a hydrogen-like estimate, so near that a negative U isn't shown. No negative state was found to be stable in the gap.", "Counting from the valence-band top, the study from r²SCAN's energies, in the same gap, has (+4/+2) at 1.05 eV; (+2/+1) shallow, about 0.2 eV from the conduction-band bottom by a hydrogen-like model; (+1/0) at 2.53 eV.", "At a charge of +2, it has 3 C at 1.86 Å. At a charge of 0, it has 3 C at 1.84 to 2.12 Å and 1 Si at 2.11 Å. At a charge of +4, it has 4 C at 1.83 Å.", "No run was made at a negative charge, since the search stops where PBEsol shows no level of the defect's own for more electrons, so such a state isn't ruled out.", "A charge of +1 came out stable in r²SCAN, and here its energy is only an estimate, so the level that skips it may be false.", "HSE06 often makes so wide a gap too narrow, by a few tenths of an eV or, in the widest, by over 2 eV, so levels may lie further from one edge or both than is given, and one just inside the true gap may be missed.", "Another form of this crystal is 1 meV per atom lower, so this one may be unstable to a distortion that this supercell can't hold.", "The remaining notes are on the crystal's structure and ground state.", "Another structure of this formula is level with the crystal within the error of its estimate. The estimate rests on a stored DFT result in VASP's r²SCAN, shifted by a fit to the scale of our DFT code's r²SCAN. Only the shift depends on a structure that a learned potential relaxed."]}, "run_times": {"this_property": ["Our DFT code, r²SCAN single point (10 atoms, 144 k-points): 7 s on 4 vCPUs (AMD EPYC).", "Our DFT code, HSE06 single point with band energies (10 atoms, 144 k-points, bands at 1 k-point): 27 s on 16 vCPUs (AMD EPYC).", "Our DFT code, r²SCAN single point with band energies (10 atoms, 225 k-points, bands at 4 k-points): 5 s on 4 vCPUs (AMD EPYC).", "Our DFT code, r²SCAN DFPT Γ-point phonons, permittivity and Born charges with their ground state (10 atoms, 144 k-points, further k-points of its own for the field's response): 15 s on 16 vCPUs (AMD EPYC).", "pydefect, finite-size charge corrections, 26 runs: 2 to 4 s each on 4 vCPUs (AMD EPYC), summing to 69 s.", "Its runs, timed or not, include those on the perfect crystal, and the semilocal search for the defect's structures."]}}